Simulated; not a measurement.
{"formula": "Ti3Ir4Al8", "space_group": "Fm-3m", "property": "electric field gradients and quadrupole couplings", "method": {"name": "r²SCAN", "program": "dft", "known_error": "In our tests on 74 crystals, none a known magnet or with a U, 83 quadrupole couplings lay typically 10% from the measured ones, but small ones can be far off, and in four salts with nearly degenerate d orbitals Fe's Mössbauer splittings were mostly 1.6 to 3 times too large."}, "notes": ["Spin–orbit coupling is left out, which can move the gradients at and beside Ir. In our tests it moved some heavy elements' by next to nothing, and Bi's in Bi₂Se₃ by over half.", "The gradients are those of the magnetic state, whose order, uneven filling of the orbitals or slight distortion can give a site a gradient or an asymmetry that the structure's symmetry forbids. An NQR line leaves out the hyperfine field of that order, which would split it."], "caution": "Some of these results are doubtful; see the notes after them.", "structure": {"cell": {"a": 12.123}, "sites": [["Ti", "24e", 0.2092, 0, 0], ["Ir", "4a", 0, 0, 0], ["Ir", "4b", 0.5, 0.5, 0.5], ["Ir", "24d", 0, 0.25, 0.25], ["Al", "32f", 0.157, 0.157, 0.157], ["Al", "32f", 0.3787, 0.3787, 0.3787]], "relaxed_in": "r²SCAN", "starting_structure": "a guess, made by putting other elements into another crystal's structure, and relaxing or resizing it with learned potentials"}, "values": {"sites": null}, "ground_state": {"method": "r²SCAN", "program": "dft", "energy_above_hull_meV_per_atom": 0, "magnetic_order": "antiferromagnetic"}, "notes_on_the_results": {"notes": ["The gradients are for atoms at rest. Vzz is the tensor's principal value of largest size, in 10²¹ V/m², and η its asymmetry. C_Q is the size of eQVzz/h, for ¹⁹¹Ir, which has spin 3/2 and Q = +816 mb (Stone, IAEA, INDC(NDS)-0833, 2021). A site's number counts its element's sites in the structure's order. None is given as a value, since a gradient at Ir didn't settle.", "At Ir1, Vzz = +0.53 along ⟨100⟩ (towards a neighbouring Ti) and η = 0, so ¹⁹¹Ir has C_Q = 10.4 MHz and its NQR line at 5.21 MHz.", "The gradient at Ir2 didn't settle, since its Vzz of about −0.20 changes by 0.08 on a coarser mesh of k-points.", "At Ir3, Vzz = −10.7 to −10.1 along ⟨110⟩ and η = 0.05, so ¹⁹¹Ir has C_Q = 199 to 210 MHz and its NQR line at 100 to 105 MHz.", "By Löwdin's projections, Ir1's d orbitals hold 7.77 electrons, and dxy + dx²−y² − (dxz + dyz)/2 − dz² is 0.00, with z along the axis of Vzz; Ir3's d orbitals hold 8.19 electrons, and dxy + dx²−y² − (dxz + dyz)/2 − dz² is +0.02, with z along the axis of Vzz. These counts move charge from anions to cations, so they compare only between sites with like neighbours, and to about 0.03 electron. A positive imbalance makes Vzz more positive, but uneven p orbitals, which aren't counted, often outweigh it.", "Vzz at other sites: Ti +1.67 to +2.08, Al1 +4.56, Al2 −0.09.", "The structure's symmetry would allow no gradient at Ir1 and Ir2, but the magnetic order, or a distortion too slight to be shown, breaks that symmetry.", "At another element's site that isn't called unsure, a coarser mesh of k-points may change the gradient by up to a quarter, or by 0.04 × 10²¹ V/m² where it is small.", "The remaining notes are on the crystal's structure and ground state.", "Only some starts reach its moments, and DFT often gives such a metal moments that the real one lacks, so this one's may not be real."]}, "run_times": {"this_property": ["r²SCAN single point with electric field gradients (60 atoms, 108 k-points, spin-polarised, 800 eV cutoff): 7.0 min on 32 vCPUs (AMD EPYC).", "r²SCAN single point with electric field gradients (60 atoms, 64 k-points, spin-polarised, 800 eV cutoff): 8.6 min on 16 vCPUs (AMD EPYC).", "r²SCAN single point (60 atoms, 108 k-points, spin-polarised): 2.4 min on 16 vCPUs (AMD EPYC).", "Together these used 6.7 vCPU-hours."]}}